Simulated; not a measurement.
{"formula": "Pd3In7", "space_group": "Im-3m", "property": "core-level shift in X-ray photoemission", "of": {"line": "Pd 3d", "reference": "palladium, in space group 225"}, "method": {"name": "r²SCAN without spin–orbit coupling, with a core electron lifted to the Fermi level on one atom in a supercell of 40 atoms, and the valence electrons relaxed (ΔSCF). Our own script subtracts the reference crystal's result", "program": "VASP 6.6.1", "known_error": "In our tests on 43 lines of metals it missed the measured shifts by 0.3 eV on average, and Pd's and Pt's in intermetallics were about 0.6 too high."}, "notes": ["A positive shift is a higher binding energy than the reference's. The initial-state part is from the level's depth in the ground state, and the screening part is positive where the hole is screened less well than in the reference. Satellites, vibrations and surfaces are left out.", "The level's depth is from the crystal's own cell, and the screening part from two runs of the supercell with the same settings, with the hole and without. There the hole's atom is a species of its own, and the others may have softer PAW files.", "The reference was calculated at its measured structure."], "structure": {"cell": {"a": 9.503}, "sites": [["Pd", "12e", 0.3483, 0, 0], ["In", "12d", 0.25, 0, 0.5], ["In", "16f", 0.1618, 0.1618, 0.1618]], "relaxed_in": "r²SCAN", "starting_structure": "a calculated one from the Materials Project"}, "values": {"binding_energy_from_the_fermi_level_eV": 336.72, "binding_energy_shift_eV": 1.64, "initial_state_part_eV": 0.9, "screening_part_eV": 0.74, "counted_from": "the Fermi level", "reference_counted_from": "the Fermi level"}, "ground_state": {"method": "r²SCAN", "program": "our DFT code", "energy_above_hull_meV_per_atom": 0, "magnetic_order": "none"}, "run_times": {"this_property": ["VASP, r²SCAN ground state with its core levels, 2 runs: 15 s (1 atom, 24×24×24 k-mesh) and 6.8 min (20 atoms, 6×6×6 k-mesh) on 16 vCPUs.", "VASP, r²SCAN ΔSCF core-level binding energy from a ground state and a core-hole run, 2 runs: 4.9 min (27 atoms, 4×4×4 k-mesh) and 5.3 min (40 atoms, 32 k-points) on 16 vCPUs (AMD EPYC).", "Together these used 4.6 vCPU-hours.", "Its runs, timed or not, include those on its reference."]}}